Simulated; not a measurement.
{"formula": "TlTiF5", "space_group": "Imma", "property": "band gap", "method": {"name": "HSE06, without phonons or spin–orbit coupling, but for the values that name the coupling", "program": "dft", "known_error": "We have no test on such crystals, and in our tests on other compounds of early transition metals HSE06 was usually wider than the measured gap, mostly an edge of absorption, by 0.4 to 1.0 eV."}, "notes": ["The change that spin–orbit coupling makes to the gap is from HSE06 made self-consistent with it.", "In our tests on five halides of Tl or Pb, HSE06's gap with the coupling was 0.4 to 1.0 eV narrower than the measured one.", "Coordinates of k are in the reciprocal axes of the conventional cell."], "values": {"band_gap_eV": 4.22, "gap_type": "indirect", "valence_top_at": "Γ", "conduction_bottom_at": "zone-boundary point k = (0, 0.5, 0.5)", "least_direct_gap_eV": 4.25, "least_direct_gap_at": "Γ", "band_gap_with_spin_orbit_eV": 4.21, "least_direct_gap_with_spin_orbit_eV": 4.25}, "structure": {"cell": {"a": 7.669, "b": 7.974, "c": 7.892}, "sites": [["Tl", "4e", 0, 0.25, 0.7337], ["Ti", "4c", 0.25, 0.25, 0.25], ["F", "4e", 0, 0.25, 0.3023], ["F", "8g", 0.25, 0.0192, 0.25], ["F", "8i", 0.2033, 0.25, 0.0217]], "relaxed_in": "r²SCAN", "starting_structure": "a calculated one from the Alexandria database"}, "ground_state": {"method": "r²SCAN", "program": "dft", "energy_above_hull_meV_per_atom": 23, "band_gap_eV": 3.31, "band_gap_with_spin_orbit_eV": 3.3, "magnetic_order": "none"}, "notes_on_the_results": {"notes": ["The remaining notes are on the crystal's structure and ground state.", "The crystal lies 23 meV per atom above another structure of this formula, one from our own calculations in space group I2_12_12_1."]}, "run_times": {"this_property": ["HSE06 single point with band energies, 2 runs (14 atoms, 3×3×3 k-mesh): 11 s (bands at 1 k-point) and 14 s (bands at 6 k-points) on 16 vCPUs (AMD EPYC).", "HSE06+SOC single point with band energies (14 atoms, 3×3×3 k-mesh, bands at 1 k-point): 65 s on 16 vCPUs (AMD EPYC).", "Together these used 24 vCPU-minutes."]}}